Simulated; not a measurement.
{"film": "amorphous InGaZnO₄ of low density (4.75 g/cm³)", "defect": "an oxygen vacancy", "method": "Plane-wave PAW DFT in VASP 6.6.1, with the potentials In_d, Ga_d_GW, Zn, O and H, at 450 eV, in a periodic amorphous cell of about 72 metal atoms, made self-consistent at the one k-point (¼, ¼, ¼). Each run begins with a rough one in PBEsol, which in a charged cell gives a BRMIX warning, as it starts from neutral atoms. Every run is a single point at a structure that r²SCAN relaxed in our DFT code, in a cell that a learned potential had quenched. A defect's structure is a minimum from a search about one site. It needn't be the lowest there, nor its charge the stable one. The cell has one defect for about 100 O, and a uniform background cancels any charge. Its O are matched to the perfect film's by the least movement, which also names any vacant site, and a distance from the defect is from the nearest of that site and its H. r²SCAN and LAK are meta-GGAs, and HSE06 is a screened hybrid. A quadrupole coupling, as NMR sees it, is C_Q = eQV_zz/h, where V_zz is the largest principal value in size of the electric field gradient at the nucleus, with the atoms at rest and no spin. η is that tensor's asymmetry, from 0 to 1, and near 1 the sign of C_Q means little. Q is 2.85783 for ²H, −25.58 for ¹⁷O, 772 for ¹¹⁵In, 107 for ⁷¹Ga and 122 for ⁶⁷Zn, in mb (Pyykkö, Mol. Phys. 116, 1328, 2018), the last good to 8%. The cores are frozen, so their polarisation is left out. The atoms described are any H, any hydroxyl's O, the nearest metal to any H on metal and, where electrons are trapped, the nearby metal or pair of metals whose spheres gain most s electrons in r²SCAN. Beside an H, those must also match the metals that hold the electrons in our DFT code. If that leaves no O or no metal, the most changed one is added, which is that within 4 Å whose 1s level the defect moves most, up or down. In, Ga and Zn count as bonded to O within 2.65, 2.35 and 2.5 Å, and to H within 2.45, 2.2 and 2.25, and H to O within 1.3.", "film's_making": "The film is modelled by 8 cubic, periodic and stoichiometric cells of 168 atoms, with no surface and no hydrogen of their own. A learned potential cooled each from a melt, at 10 K/ps from 1,900 to 700 K, in a swollen box that it then released, which left it less dense, with wider voids. r²SCAN relaxed the cells to zero pressure, though a cube keeps a shear stress of about 1 GPa, and aged them: it put a vacancy (neutral, and +2) or a proton at each O, or a hydride beside each metal atom, relaxed, undid that and relaxed again, and kept any form that was over 0.04 eV lower with no O–O or metal–metal bond. A wider search can still find lower ones. A sputtered or ALD film isn't made so, and its structure may differ.", "known_errors": "Against PySCF's r²SCAN with all electrons in 11 small molecules, the gradients at In, Ga and Zn were on average 10 to 12% too small with the usual potentials, and 2 to 4% with semicore ones, which free the next s and p shells. With either they were about 4% too small at O, and 3% too large at H. In four cells of amorphous InGaZnO₄, semicore potentials raised In's by 10%, Ga's by 9% and Zn's by 4%. No value here is corrected for that. In five defects' cells with the usual potentials, a cutoff of 600 eV or four k-points moved an element's in r²SCAN by under 1% on average. No larger cell was tried, and no second code has repeated a film.", "lab_check": "Against seven measured couplings of Zn, Ga and O in crystalline oxides and hydroxides, r²SCAN's median miss was 20%, which misses our bar of 15%, LAK's 20% and HSE06's 18%. r²SCAN's were 20 to 26% too small at three Ga, 43% at the one Zn, and up to 17% too large at three O. With semicore potentials, which we tried afterwards, its median miss was 18%. We found none at In or H, or in a film.", "series": "Quadrupole couplings: oxygen vacancies in amorphous InGaZnO₄ of low density (4.75 g/cm³)", "cell": {"name": "cell 2, site 127", "atoms_with_no_defect": "In24 Ga24 Zn24 O96", "side_Å": 13.91, "film's_density_g/cm³": 4.75}, "charge": "+2", "metals_about_the_vacant_site_in_the_perfect_film": "InGa2", "atoms_within_4_Å_of_the_defect_or_described_below,_by_their_numbers_in_this_cell,_xyz_in_Å": "the vacant site: 0.00 0.00 0.00; O 158: 0.47 -1.97 -1.08; In 16: -1.46 -1.27 -1.55; Ga 36: 2.13 -1.26 -0.73; O 131: 2.13 0.32 -1.67; Ga 46: -0.23 2.82 0.22; O 96: -1.03 2.26 1.72; O 146: -0.11 2.55 -1.62; O 74: -2.50 -1.93 0.10; Zn 69: -0.66 0.95 3.06; Zn 65: -1.77 -2.04 1.86; Zn 57: 2.18 2.15 -1.20; O 100: 1.66 2.81 0.52; O 89: 2.67 -1.77 0.93; O 166: -2.02 0.28 -2.72; Zn 53: 2.27 -0.61 2.62; O 144: -1.40 -0.80 3.24; O 133: 1.35 1.11 3.18; Ga 26: -1.01 1.76 -3.09; Zn 66: 2.70 2.08 2.04; O 86: 1.16 -2.05 3.22", "nuclei": [{"nucleus": "¹⁷O of atom 158", "is": "the most changed O within 4 Å", "neighbours_(and_how_many_O_each_metal_has)": "Ga at 1.84 Å (4 O), Ga at 1.90 Å (4 O), In at 2.11 Å (4 O)", "from_the_defect_Å": 2.3, "in_the_perfect_film": "Ga at 1.84 Å (4 O), Ga at 1.84 Å (4 O), In at 2.18 Å (5 O)", "moved_from_there_Å": 0.48, "in_the_perfect_film_in_r²SCAN": {"C_Q_MHz": 4.07, "η": 0.73}, "C_Q_MHz": {"r²SCAN": 6.26, "LAK": 5.85, "HSE06": 6.46}, "η": {"r²SCAN": 0.19, "LAK": 0.17, "HSE06": 0.2}}, {"nucleus": "¹¹⁵In of atom 16", "is": "the most changed metal within 4 Å", "neighbours": "O at 2.02, 2.06, 2.07 and 2.11 Å; nearest metal Ga at 3.13 Å", "from_the_defect_Å": 2.48, "in_the_perfect_film": "O at 2.06, 2.09, 2.15, 2.18 and 2.23 Å; nearest metal Ga at 3.06 Å", "moved_from_there_Å": 0.26, "in_the_perfect_film_in_r²SCAN": {"C_Q_MHz": -163, "η": 0.75}, "C_Q_MHz": {"r²SCAN": 341, "LAK": 334, "HSE06": 358}, "η": {"r²SCAN": 0.57, "LAK": 0.57, "HSE06": 0.59}}], "other_atoms_within_4_Å": {"columns": "the atom (and its neighbours), its distance from the defect in Å, C_Q in MHz in the perfect film in r²SCAN, the same here in r²SCAN, LAK and HSE06, and η here in r²SCAN", "rows": ["Ga 36 (4 O) 2.58 15.6 27.0 27.0 27.9 0.58", "O 131 (InGaZn) 2.72 5.20 5.41 4.94 5.61 0.19", "Ga 46 (4 O) 2.83 -19.3 -24.4 -24.4 -25.6 0.87", "O 96 (InGaZn) 3.02 3.44 4.85 4.60 4.97 0.51", "O 146 (InGa2Zn, was InGa2) 3.03 5.04 -3.89 -3.60 -4.02 0.78", "O 74 (InGaZn) 3.17 5.13 5.81 5.54 5.90 0.32", "Zn 69 (4 O) 3.27 23.2 24.7 25.1 25.4 0.86", "Zn 65 (3 O) 3.28 50.0 51.4 52.2 51.9 0.24", "Zn 57 (4 O, was 3 O) 3.29 52.7 42.9 43.9 43.7 0.07", "O 100 (InGaZn2) 3.30 2.98 -2.42 -2.28 -2.54 0.92", "O 89 (In2GaZn) 3.34 4.18 3.59 3.44 3.70 0.93", "O 166 (InGaZn) 3.40 5.61 6.20 5.86 6.31 0.42", "Zn 53 (4 O) 3.52 43.9 45.4 46.2 46.0 0.59", "O 144 (GaZn2) 3.62 5.04 5.25 4.96 5.31 0.08", "O 133 (Zn4) 3.62 3.13 2.82 2.60 2.89 0.42", "Ga 26 (4 O) 3.69 -13.7 11.7 11.6 12.2 0.90", "Zn 66 (4 O) 3.97 22.0 25.6 26.0 25.9 0.44", "O 86 (InGaZn) 3.99 5.26 5.13 4.72 5.35 0.47"]}, "run_times": ["r²SCAN ground state, with core levels and field gradients, in VASP, 2 runs (167 to 168 atoms): 542 to 800 s each on 16 vCPUs (AMD EPYC, Intel Xeon).", "LAK ground state, with core levels and field gradients, in VASP (167 atoms): 974 s on 16 vCPUs (AMD EPYC).", "HSE06 ground state, with core levels and field gradients, in VASP (167 atoms): 3,274 s on 16 vCPUs (Intel Xeon)."]}